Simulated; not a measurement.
{"formula": "Cu2ZnIn2S5", "space_group": "Cm", "property": "point defect", "of": {"defect": "N on S's site", "site": ["S", "2a", 0.3004, 0, 0.5311]}, "method": {"name": "r²SCAN supercell at one k-point, searched from several starting structures in PBEsol, corrected for its size, and set against HSE06's band edges", "program": "VASP 6.6.1, with our DFT code for the band edges and the permittivity, and pydefect 0.10.1 for the correction", "known_error": "Twenty-four acceptors' levels were 0.26 eV from measured ones on average, and mostly too deep; formation energies were 0.5 eV off for Schottky and Frenkel pairs, nearly all in halides, and a like calculation of neutral oxygen vacancies was 0.8 eV off."}, "notes": ["N₂ is taken as no richer than at 1000 K and 1 bar, and all else is at 0 K.", "Only the nearest neighbours are listed, so longer bonds may be left out.", "The remaining notes are on the crystal's structure and ground state.", "r²SCAN puts Cu's and Ag's filled d levels too high, so such a compound's gap is typically 0.6 to 1.1 eV too narrow, and can close."], "caution": "Some of these results are doubtful; see the notes after them.", "structure": {"cell": {"a": 20.263, "b": 3.91, "c": 5.477, "beta": 105.68}, "sites": [["Cu", "2a", 0, 0, 0], ["Cu", "2a", 0.1998, 0, 0.2017], ["Zn", "2a", 0.4062, 0, 0.4154], ["In", "2a", 0.5965, 0, 0.6031], ["In", "2a", 0.8025, 0, 0.8183], ["S", "2a", 0.1005, 0, 0.3269], ["S", "2a", 0.3004, 0, 0.5311], ["S", "2a", 0.4963, 0, 0.7749], ["S", "2a", 0.7001, 0, 0.98], ["S", "2a", 0.9073, 0, 0.1755]], "relaxed_in": "r²SCAN", "starting_structure": "a calculated one from the Materials Project"}, "values": {"host_band_gap_eV": 1.16, "stable_charges": [0, -1], "transition_levels": [{"charges": "0/-1", "above_valence_band_eV": 0.09, "below_conduction_band_eV": 1.07, "kind": "shallow acceptor"}], "formation_energy_with_fermi_level_at_valence_band_top_eV": {"0": 2.42, "-1": 2.51}, "formation_energy_with_fermi_level_in_mid_gap_eV": 1.93, "growth_for_these_energies": {"favours_the_defect": "most", "chemical_potentials_from_elements_at_0_K_eV": {"N": -1.03, "S": -1.16}, "in_equilibrium_with": ["the phases into which the crystal would decompose, in its place", "elemental Cu", "N₂ gas at 1000 K and 1 bar", "solid CuInS₂ from the Materials Project", "solid InS from the Materials Project"]}}, "ground_state": {"method": "r²SCAN", "program": "our DFT code", "energy_above_hull_meV_per_atom": 12, "magnetic_order": "none"}, "notes_on_the_results": {"notes": ["Charges from +1 to −1 were calculated, in a supercell of 50 atoms whose images lie 9.5 Å apart. There, at one mean-value k-point, away from Γ, VASP relaxed twelve defect structures with PBEsol, and then, with r²SCAN, the best at each charge that the defect held. A relaxation stops, often at its first step in the second functional, once it is predicted to gain under 4 meV more in the first or 8 meV in the second, and that gain is counted. One that runs out of steps may have up to 50 meV left. The size correction (after Kumagai and Oba) uses a static permittivity of 10.5 to 10.9 by axis, from our DFT code's perturbation theory with r²SCAN. That functional gives this crystal a direct gap of only 0.32 eV, so the permittivity is a rough one, from a coarse k-mesh that avoids the points of high symmetry. Of three sites it is on the one that is lowest at a charge of −1, by 0.53 and 0.81 eV in PBEsol. Its other charges were started only there, and on another site its levels may differ. Of the five sites that S has, only three were calculated.", "Aligned by the mean electrostatic potential, HSE06's valence-band top lies 0.69 eV below r²SCAN's, and its conduction-band bottom 0.13 eV above r²SCAN's, whose gap is 0.34 eV with the supercell's settings. Unless it is said below, a deep level stays put while those edges move, so its depth changes by that edge's shift.", "The level (0/−1) is shallow: no deeper state of its hole was found by a search that began in PBEsol, and a hydrogen-like model with a calculated band mass of 0.74 free-electron masses binds it by roughly 0.089 eV.", "At a charge of −1, it has 1 Cu at 2.00 Å, 1 Zn at 2.00 Å and 2 In at 2.13 Å, where S had 1 Cu at 2.33 Å, 1 Zn at 2.39 Å and 2 In at 2.50 Å.", "These energies put the crystal 12 meV per atom above its competing phases of other formulas, which is within the functional's error, so it is taken as level with them, which narrows the chemical potentials' range or fixes them.", "At a charge of −1 at least one starting structure didn't settle, or rearranged the whole cell, and is left out.", "With the Fermi level at the valence-band top, the formation energy is 4.54 eV at a charge of +1. By these runs that charge is never stable, and in a larger cell the defect may not keep it."]}, "run_times": {"this_property": ["Our DFT code, r²SCAN single point (10 atoms, 48 k-points): 11 s on 4 vCPUs (Intel Xeon 6975P-C).", "Our DFT code, HSE06 single point (10 atoms, 100 k-points): 2.9 min on 16 vCPUs (AMD EPYC).", "Our DFT code, r²SCAN single point with band energies (10 atoms, 100 k-points, bands at 4 k-points): 15 s on 4 vCPUs (AMD EPYC).", "Our DFT code, r²SCAN DFPT permittivity and Born charges with their ground state (10 atoms, 48 k-points): 2.2 min on 16 vCPUs (AMD EPYC).", "Our DFT code, r²SCAN DFPT Γ-point phonons with their ground state (10 atoms, 48 k-points): 14 min on 16 vCPUs (AMD EPYC).", "pydefect, finite-size charge corrections, 11 runs: 2 s each on 4 vCPUs, summing to 22 s.", "Its runs, timed or not, include those on the perfect crystal, and any on an element, but not those behind its hull of competing phases."]}}